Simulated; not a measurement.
{"series": "Core levels after a step on bare Cu(111): MCl₅ dissociates at its bond to Cl", "what_changes": "the central atom M", "about": "These values are gathered from the members' own records, and the series may have further members that aren't given here. A pair of members is compared in the methods that have both. The methods disagree on it if two put it in opposite orders, each by more than any stated margin, and it's otherwise too close to tell if one is within that margin. Signs are counted likewise. A percentage is null where the mean size is within the margin. Agreement between methods doesn't show that they're right.", "quantities": [{"quantity": "Cl 2p3/2 binding energy from the Fermi level, in eV", "methods_and_checks": ["Plane-wave PAW DFT in VASP 6.6.1, as the difference of total energies with and without a core hole, corrected on a surface for the hole's periodic images. Each functional takes the same structure, which r²SCAN+rVV10 in our DFT code relaxed, mostly from a learned potential's proposal. Each element's binding energies are tied to one measured line, so the functionals' agreement on their size shows little, and it's their changes between members that test them. The runs have a frozen core, and on our test molecules r²SCAN's 2p shifts of Al, Si, P and S were on average 6 to 7% larger than all-electron PySCF's, by up to 0.6 eV, and some metals' were off by as large a share or more. A small shift whose initial- and final-state parts nearly cancel can be off by a larger one. A member with unlike atoms of an element gives the sort that its note names. Unless the quantity names an element, that atom can be of another element from one member to the next, as the one that binds comes first. Outside metals each face has its own zero, its vacuum level, so a change of binding energy between faces includes that of their potentials, and spectra wouldn't show it as it stands. Members can differ in their site and coverage, and their own records have the known errors."], "members": [{"member": "Mo", "note": "2p3/2 of Cl, bonded to 3 Cu of the surface; its sort is unchecked against measurements", "r²SCAN": 198.29, "RPBE": 198.35, "PBEsol": 198.38}, {"member": "Ta", "note": "2p3/2 of Cl, bonded to 3 Cu of the surface; its sort is unchecked against measurements", "r²SCAN": 198.29, "RPBE": 198.35, "PBEsol": 198.37}, {"member": "W", "note": "2p3/2 of Cl, bonded to 3 Cu of the surface; its sort is unchecked against measurements", "r²SCAN": 198.27, "RPBE": 198.34, "PBEsol": 198.37}], "agreement": {"margin": 0.1, "all methods": {"on_each_member's_sign": {"agree": 3, "disagree": 0}, "on_each_pair's_order": {"agree": 0, "disagree": 0, "too_close_to_tell": 3}}, "RPBE against r²SCAN": {"on_each_member's_sign": {"agree": 3, "disagree": 0}, "on_each_pair's_order": {"agree": 0, "disagree": 0, "too_close_to_tell": 3}, "mean_difference": 0.0633, "mean_absolute_difference_as_percent_of_the_mean_size": 0.0, "mean_absolute_difference_in_changes_between_members_as_percent_of_their_mean_size": null}, "PBEsol against r²SCAN": {"on_each_member's_sign": {"agree": 3, "disagree": 0}, "on_each_pair's_order": {"agree": 0, "disagree": 0, "too_close_to_tell": 3}, "mean_difference": 0.09, "mean_absolute_difference_as_percent_of_the_mean_size": 0.0, "mean_absolute_difference_in_changes_between_members_as_percent_of_their_mean_size": null}}}, {"quantity": "shift from the substrate's own line, of a surface atom that the species has changed, in eV", "methods_and_checks": ["Plane-wave PAW DFT in VASP 6.6.1, as the difference of total energies with and without a core hole, corrected on a surface for the hole's periodic images. Each functional takes the same structure, which r²SCAN+rVV10 in our DFT code relaxed, mostly from a learned potential's proposal. Each element's binding energies are tied to one measured line, so the functionals' agreement on their size shows little, and it's their changes between members that test them. The runs have a frozen core, and on our test molecules r²SCAN's 2p shifts of Al, Si, P and S were on average 6 to 7% larger than all-electron PySCF's, by up to 0.6 eV, and some metals' were off by as large a share or more. A small shift whose initial- and final-state parts nearly cancel can be off by a larger one. A member with unlike atoms of an element gives the sort that its note names. Unless the quantity names an element, that atom can be of another element from one member to the next, as the one that binds comes first. Outside metals each face has its own zero, its vacuum level, so a change of binding energy between faces includes that of their potentials, and spectra wouldn't show it as it stands. Members can differ in their site and coverage, and their own records have the known errors."], "members": [{"member": "Mo", "note": "2p3/2 of surface Cu bonded to 9 Cu, and to Cl of the species; its sort is unchecked against measurements", "r²SCAN": -0.17, "RPBE": -0.19, "PBEsol": -0.19}, {"member": "Ta", "note": "2p3/2 of surface Cu bonded to 9 Cu, and to Cl of the species; its sort is unchecked against measurements", "r²SCAN": -0.19, "RPBE": -0.2, "PBEsol": -0.2}, {"member": "W", "note": "2p3/2 of surface Cu bonded to 9 Cu, and to W of the species; its sort is unchecked against measurements", "r²SCAN": 0.39, "RPBE": 0.38, "PBEsol": 0.36}], "agreement": {"margin": 0.1, "all methods": {"on_each_member's_sign": {"agree": 3, "disagree": 0}, "on_each_pair's_order": {"agree": 2, "disagree": 0, "too_close_to_tell": 1}}, "RPBE against r²SCAN": {"on_each_member's_sign": {"agree": 3, "disagree": 0}, "on_each_pair's_order": {"agree": 2, "disagree": 0, "too_close_to_tell": 1}, "mean_difference": -0.0133, "mean_absolute_difference_as_percent_of_the_mean_size": 5.3, "mean_absolute_difference_in_changes_between_members_as_percent_of_their_mean_size": 1.7}, "PBEsol against r²SCAN": {"on_each_member's_sign": {"agree": 3, "disagree": 0}, "on_each_pair's_order": {"agree": 2, "disagree": 0, "too_close_to_tell": 1}, "mean_difference": -0.02, "mean_absolute_difference_as_percent_of_the_mean_size": 8.0, "mean_absolute_difference_in_changes_between_members_as_percent_of_their_mean_size": 3.4}}}]}